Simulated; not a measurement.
{"formula": "MgFeV(P2O7)2", "space_group": "P1", "property": "magnetic ordering temperature, exchange couplings and magnons", "method": {"name": "r²SCAN+U (U = 2.5 eV on Fe and 1 eV on V) fit to collinear orders' energies, with a classical Monte Carlo", "program": "The DFT code and UppASD 6.0.2", "known_error": "On oxides and fluorides with a U it was mostly too low, and came within a quarter of the measured ordering temperature for 7 of 9 in our first test but only 1 of 11 in a second, where it gave 0.1 to 2 times the measured one, and it was far too high for a ferromagnetic iodide."}, "notes": ["The couplings are from the energies of collinear orders, with the relaxed crystal held. 27 runs were made, in cells of up to 42 atoms. The k-meshes have 20 to 48 points.", "In a ferrimagnet the Curie–Weiss temperature describes only the susceptibility far above the transition, and says little about the transition itself.", "The Curie–Weiss temperature is much rougher than an ordering temperature, and can have the wrong sign where couplings compete.", "A coupling's neighbours are the number of such pairs that an atom of its first site has, on average.", "With a U the couplings and magnons may still be too strong. Classical spins order too low, which can hide that in the temperature.", "The remaining notes are on the crystal's structure and ground state.", "In our tests on oxides, the gap in r²SCAN with a U missed measured ones by 0.5 eV on average, and was about as often too wide as too narrow.", "r²SCAN+U can choose the wrong magnetic order, or give one to a crystal that really has none."], "values": {"curie_temperature_K": 8.8, "mean_field_temperature_K": 13, "curie_weiss_temperature_K": -12, "model_keeps_the_order": true, "magnon_bandwidth_meV": 4.0, "spin_wave_stiffness_meV_Å2": 18, "exchange_stiffness_pJ_per_m": 0.08, "mean_spins_with_what_they_induce_μB": {"Fe": 5.0, "V": 2.0}, "chief_couplings": [{"pair": "Fe–Fe", "distance_Å": 4.85, "neighbours": 2, "spins": "parallel", "J_meV": -0.31}, {"pair": "Fe–Fe", "distance_Å": 6.88, "neighbours": 2, "spins": "parallel", "J_meV": -0.03}, {"pair": "Fe–Fe", "distance_Å": 6.99, "neighbours": 2, "spins": "parallel", "J_meV": -0.07}, {"pair": "V–V", "distance_Å": 4.85, "neighbours": 2, "spins": "parallel", "J_meV": 0.14}, {"pair": "Fe–V", "distance_Å": 5.14, "neighbours": 1, "spins": "opposed", "J_meV": -0.29}, {"pair": "Fe–V", "distance_Å": 5.34, "neighbours": 1, "spins": "opposed", "J_meV": -0.77}, {"pair": "Fe–V", "distance_Å": 5.39, "neighbours": 1, "spins": "opposed", "J_meV": -0.19}, {"pair": "Fe–V", "distance_Å": 5.77, "neighbours": 1, "spins": "opposed", "J_meV": -0.64}, {"pair": "Fe–V", "distance_Å": 6.22, "neighbours": 1, "spins": "opposed", "J_meV": -0.73}, {"pair": "Fe–V", "distance_Å": 6.22, "neighbours": 1, "spins": "opposed", "J_meV": -0.21}, {"pair": "Fe–V", "distance_Å": 6.46, "neighbours": 1, "spins": "opposed", "J_meV": -0.53}, {"pair": "Fe–V", "distance_Å": 6.49, "neighbours": 1, "spins": "opposed", "J_meV": -0.12}]}, "structure": {"cell": {"a": 4.85, "b": 6.878, "c": 8.245, "alpha": 90.44, "beta": 90.91, "gamma": 109.18}, "sites": [["Mg", "1a", -0.0012, 0.0039, -0.0023], ["Fe", "1a", 0.5796, 0.5604, 0.8564], ["V", "1a", 0.0235, 0.0294, 0.3794], ["P", "1a", 0.0252, 0.3906, 0.0886], ["P", "1a", 0.1947, 0.8153, 0.6845], ["P", "1a", 0.4203, 0.7914, 0.1873], ["P", "1a", 0.6094, 0.2113, 0.5907], ["O", "1a", 0.0719, 0.807, 0.516], ["O", "1a", 0.2034, 0.912, 0.1806], ["O", "1a", 0.202, 0.3418, 0.9485], ["O", "1a", 0.2371, 0.5541, 0.2097], ["O", "1a", 0.346, 0.6591, 0.7116], ["O", "1a", 0.4209, 0.2051, 0.4414], ["O", "1a", 0.4269, 0.0407, 0.7188], ["O", "1a", 0.5723, 0.8065, 0.0234], ["O", "1a", 0.6257, 0.8425, 0.3301], ["O", "1a", 0.6845, 0.4074, 0.6909], ["O", "1a", 0.7864, 0.4704, 0.0348], ["O", "1a", 0.8826, 0.1596, 0.5549], ["O", "1a", 0.9205, 0.1899, 0.1817], ["O", "1a", 0.9702, 0.8071, 0.8181]], "relaxed_in": "r²SCAN+U (U = 2.5 eV on Fe and 1 eV on V)", "starting_structure": "a calculated one from the Alexandria database"}, "ground_state": {"method": "r²SCAN+U", "program": "dft", "energy_above_hull_meV_per_atom": 27, "magnetic_order": "ferrimagnetic"}, "notes_on_the_results": {"notes": ["They are fitted to E = −Σ J e·e over pairs of unit vectors, so a positive J favours parallel spins. There are 16 couplings, out to 8.2 Å, which take in those of longer bonds. Of the couplings, 4 are too small to tell from none, and taken as none. The fit has no separate term for 3 bonds within that reach. The fit misses the energies by 0.01 meV per spin, where those energies span 3.5 meV per spin.", "All of one atom's couplings add up to: Fe +2.65, V +3.74 meV. In such a sum each counts as positive where it favours this order. In the model, parallel spins lie 3.5 meV per spin above this order, with the structure held.", "In the model this order is stable against every small turn, so no spiral, canting or other order lies lower.", "The magnons are from linear spin-wave theory without anisotropy. Their stiffness is the geometric mean of three principal values that run from 7.5 to 45 meV Å².", "With the same couplings, quantum spins that all had one S would have mean-field and Curie–Weiss temperatures (S + 1)/S times as large as these classical ones. But the model's moments differ in size, and if the real spins do too, no such factor holds."]}, "run_times": {"this_property": ["r²SCAN+U single point, 27 runs (spin-polarised): from 17 s (21 atoms, 48 k-points) to 64 s (42 atoms, 36 k-points) on 16 vCPUs (AMD EPYC), summing to 17 min.", "UppASD, classical Heisenberg Monte Carlo temperature scan with the model's ground state and spin waves (2 spins and 12 couplings per cell, supercells of some thousands of spins): 28 s on 16 vCPUs (AMD EPYC).", "Together these used 4.6 vCPU-hours."]}}